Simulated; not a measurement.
{"formula": "C6H22N4O16P4Zn4", "space_group": "P-1", "property": "Bader charges", "method": {"name": "r²SCAN+rVV10, with Bader's analysis of the density", "program": "our DFT code", "known_error": "In our tests on over 100 crystals, our DFT code's and VASP's mean charges of an element differed by 0.01 e in the median, and by about 0.3 e at most, in perchlorates, where our DFT code's match a calculation with all the electrons."}, "notes": ["Sites are numbered by element in the order of the structure's list, and are given only where an element's atoms differ by 0.05 e or more.", "A Bader charge is not an oxidation state: in a salt it's usually smaller, and in an alloy it also counts how the atoms share the space.", "Our own script averages the atoms' charges, and gives any maximum of the density on a bond between two like atoms of a non-metal or metalloid to those atoms.", "The remaining notes are on the crystal's structure and ground state.", "The gap in r²SCAN+rVV10 is typically 20 to 30% too narrow, by our tests."], "values": {"mean_charges_e": {"N": -1.14, "H": 0.28, "Zn": 1.4, "C": 0.28, "P": 3.87, "O": -1.53}, "charges_of_unlike_sites_e": {"N1": -1.11, "N2": -1.17, "H1": 0.11, "H2": 0.13, "H3": 0.49, "H4": 0.08, "H5": 0.11, "H6": 0.5, "H7": 0.49, "H8": 0.5, "H9": 0.11, "H10": 0.06, "H11": 0.54}, "mean_basin_volumes_Å3": {"N": 11.4, "H": 3.9, "Zn": 10.5, "C": 7.7, "P": 2.8, "O": 15.5}}, "structure": {"cell": {"a": 8.19, "b": 8.155, "c": 8.943, "alpha": 111.03, "beta": 109.14, "gamma": 104.06}, "sites": [["N", "2i", 0.0409, 0.396, 0.2976], ["N", "2i", 0.2917, 0.78, 0.0882], ["H", "2i", 0.0152, 0.8953, 0.7987], ["H", "2i", 0.0412, 0.203, 0.0682], ["H", "2i", -0.0138, 0.5044, 0.7429], ["H", "2i", 0.0578, 0.3366, 0.5077], ["H", "2i", 0.1721, 0.6915, 0.6299], ["H", "2i", 0.1866, 0.4462, 0.3583], ["H", "2i", 0.1894, 0.7451, 0.1285], ["H", "2i", 0.3057, 0.6571, 0.0165], ["H", "2i", 0.2955, 0.0298, 0.0693], ["H", "2i", 0.3319, 0.8667, 0.9039], ["H", "2i", 0.4175, 0.8745, 0.2079], ["Zn", "2i", 0.208, 0.9726, 0.4663], ["Zn", "2i", 0.4815, 0.4661, 0.2203], ["C", "2i", 0.0212, 0.6021, 0.5634], ["C", "2i", 0.0405, 0.8024, 0.8573], ["C", "2i", 0.249, 0.8781, 0.9781], ["P", "2i", 0.1818, 0.2766, 0.8155], ["P", "2i", 0.4861, 0.7629, 0.5434], ["O", "2i", 0.022, 0.7271, 0.2421], ["O", "2i", 0.1678, 0.0948, 0.6714], ["O", "2i", 0.2554, 0.2797, 0.998], ["O", "2i", 0.3077, 0.4648, 0.8328], ["O", "2i", 0.2965, 0.143, 0.3758], ["O", "2i", 0.3938, 0.6512, 0.3355], ["O", "2i", 0.4121, 0.9204, 0.6001], ["O", "2i", 0.4232, 0.6239, 0.6123]], "relaxed_in": "r²SCAN+rVV10", "starting_structure": "a measured one from the Crystallography Open Database"}, "ground_state": {"method": "r²SCAN+rVV10", "program": "our DFT code", "energy_above_hull_meV_per_atom": 71, "magnetic_order": "none"}, "run_times": {"this_property": ["Our DFT code, r²SCAN+rVV10 single point with Bader charges (56 atoms, 96 k-points): 54 s on 16 vCPUs (AMD EPYC)."]}}